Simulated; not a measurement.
{"formula": "Rb3ThPu2Se6", "space_group": "C2/m", "property": "orbital make-up of the electronic states", "method": {"name": "r²SCAN+rVV10, with Löwdin's projections of the states", "program": "our DFT code", "known_error": "In our tests on 61 crystals, our DFT code and VASP agreed within 0.05 eV on a centre and 1 point on a share nine times in ten, but another choice of orbitals often changes a share by 10 to 60% of itself, and typically moves a centre by 0.1 eV, or by 0.3 for an early metal's d and 0.7 for a metal's p."}, "notes": ["Our DFT code projects the states on free atoms' orbitals, made orthogonal by Löwdin's method, and our own script averages over energy, so counts and shares are approximate.", "A shell's centre is the mean energy of the middle 80% of its filled states, over all its element's atoms, and its marks are the means around their 10% and 90% points. Its count includes its share of the bonds, so a formally empty shell has one too.", "Energies are from the Fermi level, and states are counted down to −12 eV, or −17 for Rb 4p, Th 6d, Pu 6d and Se 4p. A shell may have gaps between its marks, so its centre is a mean and needn't be a level. Weight in a distant band can pull a mark far out, and the centre too.", "In reality the 5f states of Pu are much changed by spin–orbit coupling and by correlation, which are left out, so their figures are only a rough guide.", "Densities of states are of both spins, and are converged to about 5%, except beside narrow peaks and in dips. Those at the Fermi level are averaged over about 0.1 eV, so beside a steep edge they take in its tail.", "The empty d shell of Rb isn't projected on, though those of Ca, Sr and Ba are. So the other atoms' figures take in part of that weight, and can read up to about a fifth higher than they would beside one of those three.", "The rest of the states lies in shells that aren't named, such as most elements' outer s, or in no orbital, as between the atoms. Most metals' empty p shells aren't projected on, so their neighbours' counts and shares take in part of that weight.", "The d shells of Th and Pu are wide enough to take in part of the neighbours' states, so their weight in the filled states and at the Fermi level can be too high.", "The f shell of Th is empty in the free atom, so its count is mixed in from other states, and its weight in the filled states and at the Fermi level depends much on the projection.", "These states are calculated without spin–orbit coupling, which would split Rb 4p, Se 4p, Th 5f and Th 6d.", "The remaining notes are on the crystal's structure and ground state.", "A partly filled 5f shell has several states in r²SCAN, and a calculation can end in one that is up to 0.1 eV per atom above the lowest, with another gap and another ranking of the magnetic orders. In our tests, r²SCAN's volumes for metals with moments on plutonium ran from 6% too small to 10% too large.", "The ground state's moments on plutonium are the spins alone, without the orbital moments that spin–orbit coupling brings. The real moments on plutonium, and their order, may be quite different, and in many such metals they vanish.", "r²SCAN+rVV10 can give a metal moments that are too large, or that the real one lacks, and can choose the wrong order."], "caution": "The crystal's structure or ground state is in some doubt; see the notes after the results.", "values": {"filled_shells": {"Rb 4p": {"electrons_per_atom": 6.0, "centre_eV": -12.61, "lower_mark_eV": -13.0, "upper_mark_eV": -12.4}, "Th 6d": {"electrons_per_atom": 2.3, "centre_eV": null, "lower_mark_eV": null, "upper_mark_eV": -2.9}, "Th 5f": {"electrons_per_atom": 0.6, "centre_eV": -3.11, "lower_mark_eV": -3.9, "upper_mark_eV": -1.8}, "Pu 6d": {"electrons_per_atom": 1.8, "centre_eV": null, "lower_mark_eV": null, "upper_mark_eV": -3.1}, "Pu 5f": {"electrons_per_atom": 5.6, "centre_eV": -0.9, "lower_mark_eV": -1.9, "upper_mark_eV": -0.3}, "Se 4p": {"electrons_per_atom": 4.7, "centre_eV": -3.64, "lower_mark_eV": -4.7, "upper_mark_eV": -2.9}}, "states_at_the_fermi_level_per_eV_per_atom": 0.74, "mean_states_per_eV_per_atom_in_ranges_from_the_fermi_level": {"−1.5 to 0 eV": 0.61, "−0.3 to 0 eV": 0.28, "0 to 0.3 eV": 0.36, "0 to 1.5 eV": 0.87}, "shares_at_the_fermi_level_percent": {"Pu 5f": 86, "Th 6d": 4, "Pu 6d": 4, "Se 4p": 2, "Th 5f": 1, "the rest": 2}, "states_at_the_fermi_level_per_eV_per_atom_of_its_element": {"Th 6d": 0.37, "Th 5f": 0.12, "Pu 6d": 0.17, "Pu 5f": 3.84, "Se 4p": 0.034}}, "structure": {"cell": {"a": 7.515, "b": 13.071, "c": 8.274, "beta": 107.71}, "sites": [["Rb", "2a", 0, 0, 0], ["Rb", "4g", 0, 0.3309, 0], ["Th", "2d", 0, 0.5, 0.5], ["Pu", "4h", 0, 0.1665, 0.5], ["Se", "4i", 0.2394, 0, 0.7023], ["Se", "8j", 0.2307, 0.3366, 0.7019]], "relaxed_in": "r²SCAN+rVV10", "starting_structure": "a calculated one from the Alexandria database"}, "ground_state": {"method": "r²SCAN+rVV10", "program": "our DFT code", "energy_above_hull_meV_per_atom": 0, "magnetic_order": "ferromagnetic", "kind_of_order_is_decided_in_this_method": false}, "notes_on_the_results": {"notes": ["Part of Th 6d lies far down, among the s bands, which pull its lower mark down to −12.7 eV, and can pull its centre too, which comes out at −4.87 eV, so neither is given as a value.", "Part of Pu 6d lies far down, among the s bands, which pull its lower mark down to −13.8 eV, and can pull its centre too, which comes out at −5.44 eV, so neither is given as a value.", "Within 1.5 eV of the Fermi level the density of states, per eV and atom and averaged over about 0.1 eV, is highest (3.31) at the upper end of that range. Unaveraged, it is under 0.002, as in a gap or a very light band, from about −0.43 to −0.13 eV.", "The remaining notes are on the crystal's structure and ground state.", "The magnetic order is undecided, since the lowest states are too close to rank with confidence.", "The ground state's Fermi level lies less than 0.1 eV above a gap of about 0.4 eV, with 1 electron between them for every 12 atoms. DFT can miss strong correlation in the 5f bands of plutonium, so the real states at the Fermi level may be quite different."]}, "run_times": {"this_property": ["Our DFT code, r²SCAN+rVV10 single point with density of states (12 atoms, 180 k-points, 1,089-point k-mesh for the density of states, spin-polarised): 13 min on 16 vCPUs (Intel Xeon)."]}}